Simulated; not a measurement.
{"formula": "Ba3Y2O6", "space_group": "I4/mmm", "property": "point defect", "of": {"defect": "F on O's site", "site": ["O", "8g", 0, 0.5, 0.0826]}, "method": {"name": "r²SCAN supercell at one k-point, searched from several starting structures in PBEsol, relaxed in VASP, given its energies by single points in our DFT code, corrected for its size, and set against HSE06's band edges", "program": "VASP 6.6.1 for the supercells' structures, with our DFT code for their energies, our DFT code for the band edges and the permittivity, and pydefect 0.10.1 for the correction", "known_error": "Twenty donors' levels were 0.15 eV from measured ones on average, but the seven deeper than 0.1 eV were 0.4 off and the worst 1.4; formation energies were 0.5 eV off for Schottky and Frenkel pairs, nearly all in halides, and a like calculation of neutral oxygen vacancies was 0.8 eV off. All those tests but the oxygen vacancies' had VASP's energies for the supercells, and not our DFT code's. The cells weren't relaxed again in our DFT code, which would usually change the energies only slightly."}, "notes": ["The remaining notes are on the crystal's structure and ground state.", "The gap in r²SCAN is typically 20 to 30% too narrow, by our tests."], "caution": "Some of these results are doubtful; see the notes after them.", "structure": {"cell": {"a": 4.374, "c": 21.475}, "sites": [["Ba", "2a", 0, 0, 0], ["Ba", "4e", 0, 0, 0.1828], ["Y", "4e", 0, 0, 0.3987], ["O", "4e", 0, 0, 0.3001], ["O", "8g", 0, 0.5, 0.0826]], "relaxed_in": "r²SCAN", "starting_structure": "a calculated one from the Materials Project"}, "values": {"host_band_gap_eV": 3.99, "stable_charges": [1, 0], "further_charges_may_be_stable": true, "transition_levels": [{"charges": "+1/0", "above_valence_band_eV": null, "below_conduction_band_eV": null}], "formation_energy_with_fermi_level_at_valence_band_top_eV": {"+1": -3.21, "0": null}, "formation_energy_with_fermi_level_in_mid_gap_eV": -1.21, "growth_for_these_energies": {"favours_the_defect": "most", "chemical_potentials_from_elements_at_0_K_eV": {"F": -6.25, "O": -5.46}, "in_equilibrium_with": ["the phases into which the crystal would decompose, in its place", "solid BaO from the Materials Project", "solid BaF₂ from the Materials Project", "solid Ba₂O from our own calculations"]}, "unpaired_electrons": {"+1": 0, "0": 1}}, "ground_state": {"method": "r²SCAN", "program": "our DFT code", "energy_above_hull_meV_per_atom": 48, "magnetic_order": "none"}, "notes_on_the_results": {"notes": ["Charges from +1 to −1 were calculated, in a supercell of 55 atoms whose images lie 9.8 Å apart. There, at one mean-value k-point, away from Γ, VASP relaxed ten defect structures with PBEsol, and then, with r²SCAN, the best at each charge that the defect held. A relaxation stops, often at its first step in the second functional, once it is predicted to gain under 4 meV more in the first or 8 meV in the second, and that gain is counted. One that runs out of steps may have up to 50 meV left. The size correction (after Kumagai and Oba) uses a static permittivity of 21 to 59 by axis. Of two sites it is on the one that is lowest at a charge of +1, by 0.27 eV in PBEsol. Its other charges were started only there, and on another site its levels may differ.", "Aligned by the mean electrostatic potential, HSE06's valence-band top lies 0.74 eV below r²SCAN's, and its conduction-band bottom 0.34 eV above r²SCAN's, whose gap is 2.91 eV with the supercell's settings. Unless it is said below, a deep level stays put while those edges move, so its depth changes by that edge's shift.", "The formation energies and levels are from single points in our DFT code with r²SCAN, at the same k-point, on the structures that VASP relaxed: the perfect cell's and the defect's at a charge of +1, and also as the trapped electron distorts it. The elements' energies are our DFT code's too, as the chemical potentials are. The structures, the spins, the orbitals that decide which states count and the relaxation that follows a capture are VASP's. So are r²SCAN's own gap and band edges above.", "It isn't known whether the defect can turn negative.", "At a charge of +1, it has 2 Y at 2.31 Å and 2 Ba at 2.90 Å, where O had 2 Y at 2.22 Å and 2 Ba at 2.82 Å. At a charge of 0 the defect has the localised electron. It is shared by two Y, which close from 4.34 to 4.10 Å and hold 25% and 23% of its orbital.", "These energies put the crystal 48 meV per atom above its competing phases of other formulas, so it is taken as level with them, which narrows the chemical potentials' range or fixes them.", "The following capture's numbers are only for information, and aren't settled, since the energy of one of its two charges isn't. At a charge of 0 the defect can capture a hole from the valence-band top, which frees 3.73 eV. The atoms then move, by 3.8 amu^½ Å in mass-weighted distance, and give 1.47 eV to phonons, so the emission peaks at 2.26 eV. Of that relaxation, 0.46 eV is the correction for the cell's size, mostly for the ions' polarisation beyond it. The motion and its forces are only those within the cell. By the forces that set off that motion, the phonons' mean energy is 45 meV, and so the Huang–Rhys factor is 32. That makes the band 0.61 eV wide at half its height in the cold, and 0.72 eV at 300 K. The two states' parabolas cross 0.87 eV up, which is the classical barrier to capture without light. Any error in HSE06's gap passes into these energies.", "At a charge of −1 the extra electrons spread widely from each of the search's usual starting structures that settled in PBEsol, whose conduction band lies too low. So three distorted starting structures were relaxed again at a k-point where that band lies 0.34 eV higher. None gave a settled structure with those electrons localised in the gap. A DX centre isn't ruled out.", "At a charge of 0 the electron is loosely trapped. In our tests such ones came out up to 1.1 eV deeper than in HSE06, so that charge's energy and levels aren't settled.", "These numbers aren't settled, and are only for information. With the Fermi level at the valence-band top, the formation energy came out at 0.52 eV at a charge of 0. A localised carrier's energy is from an orbital of the distorted cell without it, and moves with its band edge from r²SCAN to HSE06. Counted from the valence-band top, the runs put the level (+1/0) at 3.73 eV.", "F₂ and O₂ are taken as no richer than at 1000 K and 1 bar, and all else is at 0 K. With the Fermi level less than 3.21 eV above the valence-band top its energy is below zero, so it would form until it had pushed the Fermi level back.", "Only the nearest neighbours are listed, so longer bonds may be left out. HSE06 often makes so wide a gap too narrow, by a few tenths of an eV or, in the widest, by over 2 eV, so levels may lie further from one edge or both than is given, and one just inside the true gap may be missed. The edges' error also passes into the formation energies of charged states, and of those with a shallow or localised carrier.", "The remaining notes are on the crystal's structure and ground state.", "Learned potentials relaxed some other structures of this formula and put them higher, and DFT didn't calculate them, so one may still be lower."]}, "run_times": {"this_property": ["Our DFT code, r²SCAN single point, 4 runs: from 3 s (11 atoms, 64 k-points) to 41 s (55 atoms, 1 k-point, charged cell) on 4 vCPUs, summing to 1.7 min.", "Our DFT code, HSE06 single point (11 atoms, 64 k-points): 11 min on 16 vCPUs (AMD EPYC).", "Our DFT code, r²SCAN single point with band energies (11 atoms, 147 k-points, bands at 4 k-points): 9 s on 4 vCPUs (AMD EPYC).", "Our DFT code, r²SCAN DFPT Γ-point phonons, permittivity and Born charges with their ground state (11 atoms, 72 k-points, further k-points of its own for the field's response): 20 s on 16 vCPUs (AMD EPYC).", "pydefect, finite-size charge corrections, 14 runs: 2 to 4 s each on 4 vCPUs (AMD EPYC), summing to 35 s.", "Our DFT code, r²SCAN single point with band energies (11 atoms, 147 k-points, bands at 15 k-points): 18 s on 4 vCPUs (Intel Xeon).", "Its runs, timed or not, include those on the perfect crystal, and any on an element, but not those behind its hull of competing phases."]}}